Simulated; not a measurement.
{"formula": "Ir2AlB2", "space_group": "I4/mmm", "property": "Bader charges", "method": {"name": "r²SCAN, with Bader's analysis of the density", "program": "our DFT code", "known_error": "In our tests on over 100 crystals, our DFT code's and VASP's mean charges of an element differed by 0.01 e in the median, and by about 0.3 e at most, in perchlorates, where our DFT code's match a calculation with all the electrons."}, "notes": ["A Bader charge is not an oxidation state: in a salt it's usually smaller, and in an alloy it also counts how the atoms share the space.", "Our own script averages the atoms' charges, and gives any maximum of the density on a bond between two like atoms of a non-metal or metalloid to those atoms.", "Electrons between the atoms, as in an electride, count as an atom's unless the density has a maximum there.", "The values leave out spin–orbit coupling."], "structure": {"cell": {"a": 3.05, "c": 12.134}, "sites": [["Ir", "4e", 0, 0, 0.3767], ["Al", "2a", 0, 0, 0], ["B", "4d", 0, 0.5, 0.25]], "relaxed_in": "r²SCAN", "starting_structure": "a calculated one from the Alexandria database"}, "values": {"mean_charges_e": {"Ir": -1.47, "Al": 2.13, "B": 0.41}, "mean_basin_volumes_Å3": {"Ir": 19.7, "Al": 4.9, "B": 6.1}}, "ground_state": {"method": "r²SCAN", "program": "our DFT code", "energy_above_hull_meV_per_atom": 57, "magnetic_order": "none"}, "run_times": {"this_property": ["Our DFT code, r²SCAN single point with Bader charges (5 atoms, 1,600 k-points): 14 s on 4 vCPUs (AMD EPYC)."]}}